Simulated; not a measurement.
{"material": "amorphous Si₅₁Al₄₉ oxide", "family": "silicate glasses and oxynitrides", "design": {"base": "Si", "second": "Al", "second_percent": 49, "third": null, "third_percent": 0, "fourth": null, "fourth_percent": 0, "nitrogen": 0}, "nominal_atomic_percent": {"Al": 17.79, "O": 63.7, "Si": 18.51}, "method": "One cell of this glass, which learned potentials quenched from the melt and DFT then relaxed. One cell's values scatter about the glass's. Springs kept the hot anions from pairing. So fast a quench leaves more disorder than a real glass has, and the composition may really crystallise or unmix. VASP then calculated the cells in r²SCAN+rVV10 at one k-point, without spin. A cell counts as relaxed if no force is over 0.15 eV/Å. A learned potential proposes how the ions follow a strain or a field, and directions in which it slides are pinned. That can leave one cell's modulus a fifth too high. The moduli are Voigt's averages, an upper bound. Neighbours are counted within 1.32 times the cation's usual distance to its three nearest anions, and their means are over the cations. The mean bond length averages each kind of bond's median. The formation energy is from the elements' crystals and molecules, whose runs had their own cutoff and k-meshes, with no correction. The electrons' responses are plain r²SCAN's. The spectrum is of independent electrons on a finer mesh, with the empty bands raised by HSE06's shift. Tauc's line is fitted where α is 30,000 to 200,000 per cm, and no gap is given where it ends well below the cells' lowest transitions. The index is at 633 nm, from ε∞ in a finite field, with that spectrum's dispersion.", "check_against_measurements": {"summary": "Against measurements on dense films and bulk glasses of oxides and oxynitrides, this method's mean error, and its root-mean-square error in a change, were: density 1% low and 5% (45 cases); Young's modulus 18% low and 21% (29 cases); index 1% high and 3% (34 cases); dielectric constant κ 3% low and 37% (76 cases); Tauc gap 13% low and 23% (31 cases, and 1 with no value). Over amorphous materials of all sorts, they were 1% high and 2% for 50 bond lengths, and 1% high and 13% for 53 coordination numbers. No formation energy or thermal conductivity was compared.", "properties": {"density": {"bar": "met", "least_change_taken_as_resolved": "12%"}, "Young's modulus": {"bar": "missed, with an error in a change of 21% (23% among films), against a bar of 11% and 64% for predicting no change", "least_change_taken_as_resolved": "26%"}, "refractive index": {"bar": "missed, with an error in a change of 4.1% among films, against a bar of 3.5% and 19% for predicting no change", "least_change_taken_as_resolved": "7%"}, "dielectric constant κ": {"bar": "missed, with an error in a change of 37% (45% among films), against a bar of 15% and 90% for predicting no change", "least_change_taken_as_resolved": "57%"}, "Tauc gap": {"bar": "missed, with an error in a change of 23%, against a bar of 9% and 39% for predicting no change", "least_change_taken_as_resolved": "26%"}, "mean bond length": {"bar": "missed, with an error in a change of 2.7% among films, against a bar of 2% and 22% for predicting no change", "least_change_taken_as_resolved": "4%"}, "mean coordination number": {"bar": "missed, with an error in a change of 13% (15% among films), against a bar of 10% and 69% for predicting no change", "least_change_taken_as_resolved": "17%"}}}, "atoms_in_the_cell": {"Al": 18, "O": 65, "Si": 19}, "density_g_per_cm3": 2.563, "youngs_modulus_gpa": 94.466, "mean_coordination": 4.189, "mean_bond_length_angstrom": 1.711, "formation_energy_ev_per_atom": -3.035, "static_dielectric_constant": 5.583, "refractive_index": 1.547, "tauc_gap_ev": 6.221, "bulk_modulus_gpa": 64.21, "shear_modulus_gpa": 37.642, "electronic_dielectric_constant": 2.364, "hse06_gap_between_levels_at_gamma_ev": 5.585, "failures": [], "structure_from_the_learned_potential": {"cubic_cell_side_angstrom": 11.025, "positions_angstrom": {"Al": [[1.487, 6.53, 7.288], [8.688, 3.58, 10.026], [3.198, 7.863, 9.046], [0.556, 7.796, 4.242], [0.262, 9.268, 6.776], [0.401, 9.182, 1.431], [4.112, 8.028, 6.077], [6.595, 5.719, 2.47], [2.749, 5.548, 4.372], [2.843, 2.328, 4.207], [10.728, 5.202, 3.901], [0.466, 7.393, 10.502], [5.884, 6.267, 5.26], [7.342, 5.548, 8.08], [9.093, 7.477, 3.144], [0.367, 1.994, 10.097], [4.078, 4.688, 2.007], [6.291, 3.634, 4.218]], "O": [[5.924, 7.841, 6.176], [3.996, 9.903, 6.245], [4.462, 2.136, 9.97], [2.907, 1.165, 0.968], [6.549, 5.639, 9.59], [6.359, 7.826, 0.09], [6.464, 0.376, 8.496], [3.329, 6.303, 2.405], [5.044, 3.421, 5.437], [1.606, 7.893, 0.872], [8.028, 9.423, 6.421], [5.347, 9.611, 4.255], [0.979, 7.785, 6.099], [8.009, 2.096, 9.599], [5.955, 5.275, 6.903], [4.199, 6.899, 10.033], [0.836, 10.748, 1.729], [10.685, 9.04, 10.759], [1.528, 10.406, 7.02], [1.518, 7.325, 9.121], [4.109, 6.562, 5.024], [6.988, 5.273, 4.349], [10.407, 9.4, 5.193], [8.395, 10.126, 9.867], [0.017, 5.755, 7.98], [4.091, 8.694, 1.379], [5.726, 10.221, 10.652], [8.251, 6.432, 1.975], [10.275, 6.3, 0.044], [8.227, 1.551, 6.918], [8.021, 6.959, 7.379], [2.088, 8.491, 3.326], [0.522, 2.143, 0.761], [5.478, 5.691, 1.014], [0.219, 3.256, 7.39], [1.936, 5.114, 6.154], [3.954, 0.945, 4.361], [6.503, 8.853, 8.508], [1.194, 6.148, 3.877], [3.347, 3.822, 0.704], [8.747, 4.47, 8.38], [3.363, 9.586, 8.834], [3.834, 3.624, 7.826], [6.071, 7.268, 3.365], [10.274, 4.856, 2.288], [7.499, 2.479, 4.456], [2.124, 2.547, 5.763], [1.585, 1.801, 3.175], [6.517, 9.561, 1.968], [10.505, 8.351, 2.65], [6.167, 0.538, 5.722], [9.882, 6.688, 4.442], [10.912, 3.883, 4.95], [10.282, 9.282, 8.185], [8.59, 0.217, 4.652], [10.705, 0.483, 9.618], [8.403, 4.405, 0.444], [5.678, 4.109, 2.671], [8.048, 8.794, 3.908], [3.21, 4.027, 3.573], [3.24, 7.295, 7.371], [6.281, 2.945, 7.826], [10.475, 3.502, 9.72], [2.138, 2.39, 9.643], [3.518, 0.979, 7.715]], "Si": [[6.42, 8.829, 3.374], [5.21, 3.791, 6.972], [2.833, 7.809, 2.046], [7.278, 1.734, 8.235], [6.821, 10.156, 9.448], [3.51, 2.269, 8.649], [10.019, 10.058, 9.569], [7.619, 1.254, 5.435], [1.4, 1.208, 1.735], [5.555, 9.067, 0.745], [1.044, 3.669, 6.029], [5.623, 6.454, 10.612], [9.411, 5.455, 1.113], [3.004, 10.482, 7.563], [10.434, 4.339, 8.267], [7.188, 8.284, 7.178], [8.854, 9.741, 5.083], [3.27, 2.404, 0.038], [4.837, 10.916, 5.099]]}}, "structure_relaxed_by_dft": {"cubic_cell_side_angstrom": 11.009, "positions_angstrom": {"Al": [[1.494, 6.527, 7.279], [8.67, 3.575, 10.009], [3.197, 7.858, 9.03], [0.556, 7.794, 4.249], [0.265, 9.263, 6.761], [0.379, 9.164, 1.427], [4.114, 8.025, 6.059], [6.575, 5.703, 2.464], [2.749, 5.553, 4.35], [2.85, 2.334, 4.202], [10.71, 5.194, 3.908], [0.466, 7.384, 10.488], [5.87, 6.261, 5.239], [7.334, 5.539, 8.063], [9.075, 7.451, 3.152], [0.365, 1.99, 10.078], [4.066, 4.678, 2.0], [6.277, 3.619, 4.206]], "O": [[5.925, 7.831, 6.152], [3.994, 9.897, 6.233], [4.459, 2.135, 9.965], [2.894, 1.145, 0.967], [6.54, 5.619, 9.574], [6.353, 7.811, 0.094], [6.447, 0.376, 8.472], [3.32, 6.29, 2.415], [5.038, 3.411, 5.429], [1.594, 7.882, 0.884], [8.017, 9.421, 6.417], [5.337, 9.594, 4.249], [0.985, 7.78, 6.093], [8.011, 2.084, 9.58], [5.948, 5.28, 6.885], [4.191, 6.883, 10.011], [0.815, 10.726, 1.747], [10.667, 9.026, 10.74], [1.526, 10.408, 7.005], [1.519, 7.321, 9.11], [4.101, 6.559, 5.013], [6.972, 5.262, 4.333], [10.394, 9.371, 5.176], [8.373, 10.103, 9.851], [0.023, 5.752, 7.967], [4.083, 8.679, 1.384], [5.703, 10.207, 10.632], [8.23, 6.423, 1.974], [10.254, 6.293, 0.04], [8.234, 1.536, 6.905], [8.024, 6.953, 7.378], [2.093, 8.483, 3.346], [0.517, 2.134, 0.759], [5.458, 5.678, 1.014], [0.241, 3.251, 7.395], [1.944, 5.112, 6.147], [3.959, 0.951, 4.334], [6.473, 8.836, 8.491], [1.184, 6.143, 3.876], [3.314, 3.813, 0.707], [8.737, 4.459, 8.363], [3.355, 9.582, 8.825], [3.834, 3.638, 7.831], [6.051, 7.253, 3.347], [10.251, 4.854, 2.295], [7.507, 2.491, 4.453], [2.142, 2.54, 5.765], [1.586, 1.807, 3.178], [6.516, 9.551, 1.962], [10.482, 8.327, 2.65], [6.166, 0.544, 5.711], [9.857, 6.67, 4.458], [10.908, 3.872, 4.95], [10.265, 9.268, 8.164], [8.577, 0.208, 4.625], [10.69, 0.48, 9.601], [8.387, 4.395, 0.447], [5.663, 4.084, 2.656], [8.028, 8.763, 3.912], [3.208, 4.025, 3.572], [3.243, 7.296, 7.356], [6.283, 2.946, 7.809], [10.461, 3.502, 9.714], [2.132, 2.376, 9.627], [3.536, 0.988, 7.696]], "Si": [[6.407, 8.813, 3.364], [5.205, 3.795, 6.963], [2.826, 7.801, 2.055], [7.274, 1.726, 8.216], [6.798, 10.139, 9.429], [3.511, 2.271, 8.638], [9.995, 10.04, 9.553], [7.623, 1.253, 5.42], [1.388, 1.201, 1.744], [5.545, 9.056, 0.744], [1.061, 3.663, 6.027], [5.615, 6.44, 10.596], [9.39, 5.452, 1.113], [3.005, 10.476, 7.549], [10.423, 4.335, 8.256], [7.178, 8.273, 7.167], [8.839, 9.72, 5.072], [3.255, 2.392, 0.043], [4.834, 10.906, 5.086]]}}, "run_times": ["melt and quench on the learned potential PET-MAD-S 1.6 (with VASP's single points, to correct its pressure), 3 runs (102 atoms): 4,038 to 9,279 s each on 4 vCPUs (AMD EPYC, Intel Xeon).", "r²SCAN+rVV10 relaxation in VASP, 6 runs (99 to 102 atoms): 262 to 566 s each on 16 vCPUs (AMD EPYC).", "r²SCAN response to a field in VASP, 4 runs (99 to 102 atoms): 752 to 1,686 s each on 16 vCPUs (AMD EPYC, Intel Xeon).", "r²SCAN+rVV10 force constants in VASP, 4 runs (99 to 102 atoms): 439 to 627 s each on 16 vCPUs (AMD EPYC, Intel Xeon).", "r²SCAN+rVV10 elastic constants in VASP, with no result: 1,181 s on 16 vCPUs (AMD EPYC).", "HSE06 levels in VASP, 4 runs (99 to 102 atoms): 114 to 132 s each on 16 vCPUs (AMD EPYC, Intel Xeon).", "r²SCAN optical spectrum in VASP, 4 runs (99 to 102 atoms): 387 to 693 s each on 16 vCPUs (AMD EPYC, Intel Xeon).", "melt and quench on the learned potential PET-MAD-S 1.6, 3 runs (99 to 102 atoms): 3,425 to 7,322 s each on 4 vCPUs (AMD EPYC, Intel Xeon).", "r²SCAN+rVV10 elastic constants in VASP, 5 runs (99 to 102 atoms): 622 to 1,305 s each on 16 vCPUs (AMD EPYC, Intel Xeon).", "r²SCAN response to a field in VASP (again, by damped steps, as the Born charges had missed their sum rule) (102 atoms): 2,547 s on 16 vCPUs (AMD EPYC)."]}